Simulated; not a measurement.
{"formula": "LiGaCl4", "space_group": "I-4", "property": "effective masses", "method": {"name": "r²SCAN+rVV10 without spin–orbit coupling or phonons, as the bare bands' conductivity masses, averaged over each edge's carriers at 300 K", "program": "The DFT code and BoltzTraP2 26.3.1", "known_error": "We have no test on bands as narrow as its holes', whose masses depend strongly on the functional, and whose real carriers often hop as small polarons, while in our tests the electrons' masses of 12 semiconductors were 8% off HSE06's."}, "notes": ["A carrier's mass is the harmonic mean over directions.", "The distance to the next band is the least at one k-point, among the states within 0.1 eV of the edge.", "Coordinates of k are in the reciprocal axes of the conventional cell.", "The remaining notes are on the crystal's structure and ground state.", "The gap of a halide in r²SCAN+rVV10 is typically 25 to 35% too narrow, by our tests."], "caution": "Some of these results are doubtful; see the notes after them.", "structure": {"cell": {"a": 5.393, "c": 10.28}, "sites": [["Li", "2a", 0, 0, 0], ["Ga", "2c", 0, 0.5, 0.25], ["Cl", "8g", 0.2412, 0.271, 0.1281]], "relaxed_in": "r²SCAN+rVV10", "starting_structure": "a calculated one from the Open Quantum Materials Database"}, "values": {"electron_mass_mₑ": 0.68, "electron_masses_by_direction_mₑ": {"in the ab plane": 0.65, "along c": 0.76}, "electron_density_of_states_mass_mₑ": 0.66, "effective_density_of_conduction_states_at_300_K_per_cm3": 1.3e+19, "conduction_bottom_at": "Γ", "distance_to_the_next_conduction_band_eV": 1.8, "hole_mass_mₑ": 8.4, "hole_masses_by_direction_mₑ": {"in the ab plane": 9.3, "along c": 6.9}, "hole_density_of_states_mass_mₑ": 23, "effective_density_of_valence_states_at_300_K_per_cm3": 2.8e+21, "valence_top_at": "zone-boundary point k = (0.5, 0.5, 0)", "distance_to_the_next_valence_band_eV": 0.0}, "ground_state": {"method": "r²SCAN+rVV10", "program": "dft", "energy_above_hull_meV_per_atom": 6, "magnetic_order": "none"}, "notes_on_the_results": {"notes": ["HSE06 puts the valence top at Γ, so the holes' masses may differ from these.", "The remaining notes are on the crystal's structure and ground state.", "The crystal lies 6 meV per atom above another structure of this formula, one from the Materials Project in space group P2_1/c."]}, "run_times": {"this_property": ["r²SCAN+rVV10 single point with band energies, 2 runs (6 atoms, 75 k-points): 7 s (bands at 5 k-points) and 12 s (bands at 67 k-points) on 4 vCPUs (Intel Xeon).", "r²SCAN+rVV10 single point with band energies, 4 runs (6 atoms, 75 k-points): from 7 s (bands at 265 k-points) to 15 s (bands at 320 k-points) on 16 vCPUs (Intel Xeon), summing to 43 s.", "BoltzTraP2, band interpolation and Boltzmann transport (6 atoms, 5 bands, 596 irreducible k-points): 34 s on 4 vCPUs (AMD EPYC).", "Together these used 15 vCPU-minutes."]}}